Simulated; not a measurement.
{"formula": "Ba3Si4P6", "space_group": "P2_1/m", "property": "point defect", "of": {"defect": "Se on P's site", "site": ["P", "2e", 0.1036, 0.25, 0.413]}, "method": {"name": "HSE06 supercell at one k-point, with the atoms held where r²SCAN left them after a search in PBEsol, and corrected for its size", "program": "VASP 6.6.1, with our DFT code for the band gap and the permittivities, and pydefect 0.10.1 for the correction", "known_error": "Twenty donors' levels were 0.13 eV from measured ones on average, but the eight deeper than 0.1 eV were 0.3 off and the worst 1.2."}, "notes": ["Only the nearest neighbours are listed, so longer bonds may be left out.", "A shallow level's depth isn't the hybrid's own, since the model takes its mass and permittivity from the study in r²SCAN."], "caution": "Some of these results are doubtful; see the notes after them.", "structure": {"cell": {"a": 7.548, "b": 7.334, "c": 11.597, "beta": 99.36}, "sites": [["Ba", "2e", 0.0016, 0.25, 0.0062], ["Ba", "2e", 0.4124, 0.25, 0.6481], ["Ba", "2e", 0.9083, 0.25, 0.6371], ["Si", "2e", 0.3228, 0.25, 0.2974], ["Si", "2e", 0.8261, 0.25, 0.2974], ["Si", "4f", 0.4773, 0.5785, 0.9097], ["P", "2e", 0.1036, 0.25, 0.413], ["P", "2e", 0.6031, 0.25, 0.4133], ["P", "4f", 0.2024, 0.5022, 0.8178], ["P", "4f", 0.2936, 0.0023, 0.1822]], "relaxed_in": "r²SCAN", "starting_structure": "a measured one from the Crystallography Open Database"}, "values": {"host_band_gap_eV": 1.08, "stable_charges": [1, 0], "transition_levels": [{"charges": "+1/0", "above_valence_band_eV": 1.08, "below_conduction_band_eV": 0.0, "kind": "shallow donor"}]}, "ground_state": {"method": "r²SCAN", "program": "our DFT code", "energy_above_hull_meV_per_atom": 0, "magnetic_order": "none"}, "notes_on_the_results": {"notes": ["Charges from +1 to −1 were calculated, in a supercell of 52 atoms whose images lie 10.5 Å apart. There, at one mean-value k-point, away from Γ, VASP relaxed eleven defect structures with PBEsol, and then, with r²SCAN, the best at each charge that the defect held. A relaxation stops, often at its first step in the second functional, once it is predicted to gain under 4 meV more in the first or 8 meV in the second, and that gain is counted. One that runs out of steps may have up to 50 meV left. The size correction (after Kumagai and Oba) uses a static permittivity of 15 to 92 by axis. Of three sites it is on the one that is lowest at a charge of +1, by 0.10 and 0.10 eV in PBEsol. Its other charges were started only there, and on another site its levels may differ. Of the four sites that P has, only three were calculated.", "VASP then ran HSE06 on two of the defect's structures and on the perfect cell, with the atoms held. Those are the states that were stable in r²SCAN or might become so, and the hybrid hasn't tested any other charge. The valence-band top is the perfect cell's highest level, moved by r²SCAN's step from its k-point to the true top, and the gap of 1.1 eV is HSE06's by our DFT code.", "As the Fermi level rises through the gap, the defect's charge goes from +1 to 0. (+1/0) is shallow: no deeper state of its electron was found, and a hydrogen-like model with a calculated band mass of 0.42 free-electron masses binds it by under 0.01 eV. No negative state was found to be stable in the gap.", "Counting from the valence-band top, the study from r²SCAN's energies, in the same gap, has (+1/0) shallow, under 0.01 eV from the conduction-band bottom by a hydrogen-like model.", "At a charge of +1, it has 2 Si at 2.44 Å, where P had 2 Si at 2.29 Å.", "In HSE06 some of the charge is in a band at a charge of 0, so that state is left out.", "At a charge of −1 the extra electrons spread widely from each of the search's usual starting structures that settled in PBEsol, whose conduction band lies too low. So three distorted starting structures were relaxed again at a k-point where that band lies 0.72 eV higher. None gave a settled structure with those electrons localised in the gap. A DX centre isn't ruled out.", "These further numbers aren't settled. A state at a charge of 0 isn't counted, since some of the charge is in a band. If it is counted, then by HSE06's own states, at +1 and 0, (+1/0) lies 0.08 eV below the conduction-band bottom. The energy of so spread an electron depends on the cell. At its one k-point, the perfect crystal's lowest empty level lies 0.16 eV above the conduction-band bottom, and the electron gains up to 0.10 eV by exchange with itself.", "The remaining notes are on the crystal's structure and ground state.", "At its size, the gap in r²SCAN is typically 20 to 40% too narrow, by our tests, and can be under half the real one."]}, "run_times": {"this_property": ["Our DFT code, r²SCAN single point (26 atoms, 18 k-points): 10 s on 4 vCPUs (Intel Xeon 6975P-C).", "Our DFT code, HSE06 single point with band energies (26 atoms, 24 k-points, bands at 1 k-point): 2.7 min on 32 vCPUs (Intel Xeon).", "Our DFT code, r²SCAN single point with band energies (26 atoms, 32 k-points, bands at 4 k-points): 23 s on 4 vCPUs (Intel Xeon Platinum 8488C).", "Our DFT code, r²SCAN DFPT Γ-point phonons, permittivity and Born charges with their ground state (26 atoms, 60 k-points, further k-points of its own for the field's response): 5.7 min on 16 vCPUs (AMD EPYC).", "Our DFT code, r²SCAN DFPT Γ-point phonons with their ground state (26 atoms, 224 k-points): 13 s on one H100 GPU.", "pydefect, finite-size charge corrections, 11 runs: 2 to 3 s each on 4 vCPUs (AMD EPYC), summing to 27 s.", "Its runs, timed or not, include those on the perfect crystal, and the semilocal search for the defect's structures."]}}